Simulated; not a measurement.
{"formula": "Ca3Al3SbSi2O14", "space_group": "P321", "property": "phonon spectrum", "method": {"name": "harmonic phonons by finite displacements in r²SCAN", "program": "The DFT code for the forces and phonopy 4.13 for the interpolation, with our own scripts for the force constants and sums", "known_error": "In our tests of r²SCAN on insulators without moments, the highest optical frequency at Γ, without any longitudinal shift, was typically 1.3% from the measured one (91 crystals) and the entropy at 298 K 1.2% (62), with nine in ten within about 6 and 4%, but one soft polar mode was 30% too low."}, "notes": ["The force constants are from frozen waves at 6 distinct wavevectors, on a superlattice that is at least 16 Å across.", "The LO–TO splitting is from Born charges and ε∞ found by perturbation theory with r²SCAN.", "The optical frequencies at Γ are without the shift of the longitudinal modes.", "The sums over the modes are given whether or not the crystal survives to each temperature, and leave out anharmonicity and thermal expansion.", "An instability between the calculated wavevectors could be missed, as could a weak one to a uniform strain.", "The Debye temperature is that of a Debye spectrum with the same mean frequency, and can lie far from the usual one, which rests on the sound waves.", "The dispersion's lines are in the reciprocal axes of the conventional cell, and run from Γ up to the wave that doubles the primitive cell. A point with * is interpolated, which is least sure for the lowest branches, and can make a real mode imaginary. At ζ = 0 the longitudinal modes have their shift for that direction.", "The values leave out spin–orbit coupling.", "The remaining notes are on the crystal's structure and ground state.", "The gap in r²SCAN is typically 20 to 30% too narrow, by our tests."], "structure": {"cell": {"a": 8.019, "c": 4.92}, "sites": [["Ca", "3e", 0.4254, 0, 0], ["Al", "3f", 0.7441, 0, 0.5], ["Sb", "1a", 0, 0, 0], ["Si", "2d", "1/3", "2/3", 0.4586], ["O", "2d", "1/3", "2/3", 0.7836], ["O", "6g", 0.0928, 0.227, 0.7608], ["O", "6g", 0.1562, 0.6849, 0.323]], "relaxed_in": "r²SCAN", "starting_structure": "a calculated one from the Materials Cloud three-dimensional crystals database, as copied in the data set Massive Atomic Diversity"}, "values": {"has_imaginary_modes": false, "highest_frequency_cm-1": 1053, "optical_frequencies_at_gamma_cm-1": [59, 106, 106, 127, 147, 147, 161, 161, 176, 176, 181, 184, 186, 186, 227, 229, 229, 230, 232, 232, 252, 282, 309, 309, 314, 329, 329, 341, 341, 347, 367, 367, 389, 389, 405, 462, 462, 469, 472, 472, 515, 515, 579, 585, 585, 594, 638, 638, 645, 667, 684, 684, 722, 722, 758, 797, 805, 805, 912, 912, 924, 927, 960, 960, 999, 1001], "highest_longitudinal_frequency_at_gamma_cm-1": 1053, "frequencies_at_zone_boundary_cm-1": {"M": [62, 68, 83, 88, 88, 112, 115, 133, 138, 148, 157, 169, 179, 198, 202, 209, 210, 220, 221, 221, 243, 247, 258, 268, 279, 280, 289, 318, 320, 333, 339, 345, 350, 368, 371, 376, 405, 416, 435, 467, 471, 480, 504, 508, 518, 579, 599, 616, 621, 642, 642, 650, 657, 662, 668, 728, 753, 758, 805, 807, 807, 911, 922, 927, 946, 958, 999, 1000, 1002], "A": [82, 82, 113, 113, 115, 123, 129, 129, 142, 142, 164, 164, 166, 194, 194, 195, 222, 222, 228, 236, 236, 237, 239, 244, 244, 272, 286, 295, 298, 298, 333, 333, 349, 378, 390, 390, 404, 404, 470, 470, 483, 483, 495, 527, 527, 553, 585, 600, 600, 638, 638, 645, 670, 670, 679, 732, 732, 756, 791, 791, 877, 914, 914, 933, 938, 950, 950, 1014, 1052], "L": [85, 95, 101, 103, 111, 124, 132, 139, 150, 158, 165, 172, 175, 179, 182, 201, 205, 222, 228, 232, 235, 236, 247, 255, 260, 265, 277, 285, 286, 314, 335, 343, 347, 361, 372, 407, 411, 421, 460, 472, 479, 488, 494, 524, 529, 553, 592, 595, 605, 634, 639, 655, 665, 670, 675, 728, 736, 737, 793, 796, 874, 916, 931, 934, 935, 946, 959, 1021, 1029]}, "dispersion_cm-1": {"(ζ, 0, 0)": {"ζ = 0": [0, 0, 0, 59, 106, 127, 131, 147, 147, 161, 169, 176, 178, 181, 184, 186, 186, 227, 229, 230, 231, 232, 252, 273, 282, 309, 309, 314, 329, 339, 341, 345, 347, 367, 369, 389, 396, 405, 462, 464, 469, 472, 507, 515, 520, 579, 585, 594, 603, 637, 638, 645, 667, 684, 686, 722, 758, 766, 797, 805, 809, 912, 924, 927, 940, 960, 999, 1001, 1002], "ζ = 1/4*": [38, 40, 57, 80, 104, 114, 126, 130, 146, 150, 157, 175, 183, 189, 199, 200, 201, 217, 224, 230, 233, 239, 255, 266, 293, 295, 302, 303, 323, 335, 338, 347, 355, 368, 370, 383, 398, 410, 454, 465, 468, 474, 506, 513, 518, 579, 596, 600, 609, 640, 643, 645, 663, 674, 678, 725, 758, 760, 801, 806, 808, 911, 923, 927, 943, 960, 999, 1001, 1002], "ζ = 1/2": [62, 68, 83, 88, 88, 112, 115, 133, 138, 148, 157, 169, 179, 198, 202, 209, 210, 220, 221, 221, 243, 247, 258, 268, 279, 280, 289, 318, 320, 333, 339, 345, 350, 368, 371, 376, 405, 416, 435, 467, 471, 480, 504, 508, 518, 579, 599, 616, 621, 642, 642, 650, 657, 662, 668, 728, 753, 758, 805, 807, 807, 911, 922, 927, 946, 958, 999, 1000, 1002]}, "(ζ, ζ, 0)": {"ζ = 0": [0, 0, 0, 59, 106, 127, 131, 147, 147, 161, 169, 176, 178, 181, 184, 186, 186, 227, 229, 230, 231, 232, 252, 273, 282, 309, 309, 314, 329, 339, 341, 345, 347, 367, 369, 389, 396, 405, 462, 464, 469, 472, 507, 515, 520, 579, 585, 594, 603, 637, 638, 645, 667, 684, 686, 722, 758, 766, 797, 805, 809, 912, 924, 927, 940, 960, 999, 1001, 1002], "ζ = 1/3*": [49, 49, 67, 103, 112, 112, 128, 136, 136, 164, 164, 171, 174, 185, 185, 209, 209, 217, 218, 224, 224, 239, 277, 277, 282, 282, 288, 325, 325, 333, 336, 347, 347, 365, 365, 380, 406, 406, 429, 476, 476, 477, 500, 512, 512, 580, 602, 623, 623, 639, 639, 655, 657, 661, 661, 740, 740, 758, 806, 807, 807, 909, 924, 924, 955, 955, 998, 1001, 1001], "ζ = 1/2": [62, 68, 83, 88, 88, 112, 115, 133, 138, 148, 157, 169, 179, 198, 202, 209, 210, 220, 221, 221, 243, 247, 258, 268, 279, 280, 289, 318, 320, 333, 339, 345, 350, 368, 371, 376, 405, 416, 435, 467, 471, 480, 504, 508, 518, 579, 599, 616, 621, 642, 642, 650, 657, 662, 668, 728, 753, 758, 805, 807, 807, 911, 922, 927, 946, 958, 999, 1000, 1002]}, "(0, 0, ζ)": {"ζ = 0": [0, 0, 0, 78, 106, 106, 142, 147, 147, 161, 161, 176, 176, 184, 186, 186, 194, 229, 229, 229, 230, 232, 232, 252, 282, 309, 309, 329, 329, 341, 341, 341, 365, 367, 367, 389, 389, 421, 462, 462, 469, 472, 472, 515, 515, 579, 585, 585, 596, 637, 637, 645, 678, 684, 684, 722, 722, 797, 805, 805, 826, 912, 912, 924, 943, 960, 960, 1001, 1053], "ζ = 1/4": [55, 62, 88, 103, 107, 132, 137, 139, 146, 150, 157, 165, 179, 184, 190, 193, 195, 211, 221, 226, 228, 235, 237, 269, 276, 278, 289, 301, 310, 333, 336, 336, 359, 384, 390, 395, 398, 398, 464, 469, 475, 478, 484, 508, 536, 564, 579, 590, 601, 635, 644, 648, 675, 678, 678, 714, 748, 769, 773, 814, 858, 913, 913, 929, 941, 955, 956, 1008, 1053], "ζ = 1/2": [82, 82, 113, 113, 115, 123, 129, 129, 142, 142, 164, 164, 166, 194, 194, 195, 222, 222, 228, 236, 236, 237, 239, 244, 244, 272, 286, 295, 298, 298, 333, 333, 349, 378, 390, 390, 404, 404, 470, 470, 483, 483, 495, 527, 527, 553, 585, 600, 600, 638, 638, 645, 670, 670, 679, 732, 732, 756, 791, 791, 877, 914, 914, 933, 938, 950, 950, 1014, 1052]}}, "density_of_states": {"bin_width_cm-1": 100, "percent_of_modes": [5, 18, 18, 12, 10, 7, 11, 6, 3, 9, 3]}, "mean_frequency_cm-1": 447, "mean_frequency_by_element_cm-1": {"Ca": 191, "Al": 464, "Sb": 249, "Si": 595, "O": 492}, "debye_temperature_of_the_mean_frequency_K": 858, "widest_gap_cm-1": 32, "branch_groups": [{"branches": 38, "range_cm-1": [0, 421], "kinetic_energy_percent": {"O": 51, "Ca": 23, "Al": 13}}, {"branches": 7, "range_cm-1": [429, 541], "kinetic_energy_percent": {"O": 79, "Si": 10}}, {"branches": 4, "range_cm-1": [552, 626], "kinetic_energy_percent": {"O": 82, "Al": 12}}, {"branches": 6, "range_cm-1": [632, 686], "kinetic_energy_percent": {"O": 59, "Al": 24, "Si": 15}}, {"branches": 6, "range_cm-1": [714, 877], "kinetic_energy_percent": {"O": 75, "Al": 23}}, {"branches": 8, "range_cm-1": [909, 1053], "kinetic_energy_percent": {"O": 70, "Si": 27}}], "zero_point_energy_meV_per_atom": 83.2, "vibrational_free_energy_meV_per_atom": {"50 K": 83, "100 K": 82, "200 K": 74, "298 K": 61, "600 K": -14, "1000 K": -166}, "vibrational_entropy_J_per_K_mol_atoms": {"50 K": 0.9, "100 K": 3.8, "200 K": 10.5, "298 K": 16.5, "600 K": 30.4, "1000 K": 42.2}, "isochoric_heat_capacity_J_per_K_mol_atoms": {"50 K": 2.2, "100 K": 6.6, "200 K": 13.0, "298 K": 17.0, "600 K": 22.1, "1000 K": 23.8}, "isochoric_specific_heat_at_298_K_J_per_g_K": 0.648, "mean_on_site_force_constant_N_per_m": {"Ca": 104, "Al": 427, "Sb": 670, "Si": 764, "O": 296}, "rms_displacement_along_one_axis_at_298_K_Å": {"Ca": 0.097, "Al": 0.073, "Sb": 0.063, "Si": 0.073, "O": 0.095}, "rms_displacement_along_one_axis_at_0_K_Å": {"Ca": 0.052, "Al": 0.044, "Sb": 0.03, "Si": 0.042, "O": 0.058}, "rms_displacement_by_axis_at_298_K_Å": {"Ca": {"c": 0.085, "perpendicular to c": 0.103}, "Al": {"c": 0.068, "perpendicular to c": 0.076}, "Sb": {"c": 0.056, "perpendicular to c": 0.067}, "Si": {"c": 0.07, "perpendicular to c": 0.074}, "O": {"c": 0.087, "perpendicular to c": 0.098}}}, "ground_state": {"method": "r²SCAN", "program": "dft", "energy_above_hull_meV_per_atom": 3, "magnetic_order": "none"}, "notes_on_the_results": {"notes": ["The zone's boundary is listed only where a wave doubles the cell. The softest mode there has 36% of its kinetic energy on O, 28% on Ca, 23% on Sb and 11% on Al."]}, "run_times": {"this_property": ["r²SCAN single point (23 atoms, 96 k-points): 25 s on 4 vCPUs (AMD EPYC).", "r²SCAN single point, 156 runs: from 10 s (23 atoms, 96 k-points) to 76 s (92 atoms, 24 k-points) on 16 vCPUs (AMD EPYC), summing to 82 min.", "r²SCAN DFPT permittivity and Born charges with their ground state (23 atoms, 36 k-points, further k-points of its own for the field's response): 18 s on 16 vCPUs (AMD EPYC).", "phonopy, phonon spectrum and thermal properties from given force constants (23 atoms): 8 s on 4 vCPUs (AMD EPYC).", "phonopy, phonon density of states from given force constants (23 atoms): 5 s on 4 vCPUs (AMD EPYC).", "phonopy, phonon dispersion from given force constants (23 atoms): 3 s on 4 vCPUs (AMD EPYC).", "Together these used 22 vCPU-hours."]}}